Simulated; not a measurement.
{"formula": "Y5Si2Bi", "space_group": "I4/mcm", "property": "vacancy", "of": {"defect": "Bi vacancy", "ends_as": "Si on Bi's site, 4.5 Å from a vacancy of Si", "charge": 0}, "method": {"name": "r²SCAN supercell, relaxed in a fixed cell", "program": "dft", "known_error": "In 25 pure metals the vacancy's energy was 0.3 eV from the measured one on average and up to 1.1 eV off; no alloy or metallic compound was checked, and of magnetic compounds only two oxides, whose O vacancies were 0.3 and 0.9 eV too high."}, "notes": ["It is in a ferromagnetic supercell of 64 atoms that repeats every 11.1 Å.", "In the compound the chemical potential of Bi is at most its element's, and wherever it is lower, the vacancy costs less by as much.", "The values leave out spin–orbit coupling."], "caution": "The crystal's structure or ground state is in some doubt; see the notes after the results.", "structure": {"cell": {"a": 7.852, "c": 13.687}, "sites": [["Y", "4c", 0, 0, 0], ["Y", "16l", 0.1562, 0.6562, 0.1383], ["Si", "8h", 0.3522, 0.8522, 0], ["Bi", "4a", 0, 0, 0.25]], "relaxed_in": "r²SCAN", "starting_structure": "a calculated one from the Alexandria database"}, "values": {"formation_energy_with_its_atom_put_in_its_element_eV": 3.58, "the_same_with_no_atom_moved_eV": 4.12, "element_as": "rhombohedral Bi (space group R-3m)", "change_of_net_moment_muB": 0.6}, "ground_state": {"method": "r²SCAN", "program": "dft", "energy_above_hull_meV_per_atom": 27, "magnetic_order": "ferromagnetic"}, "notes_on_the_results": {"notes": ["Relaxing moves the nearest atoms: 10 Y by 0.10 Å inwards on average. One Si atom moves into the empty site and leaves its own, so the defect is an antisite, 4.5 Å from a vacancy of Si. The distances that shorten by 0.4 Å or more, to under 3.6 Å, are 1 Si–Y from 4.95 to 3.21 Å, 2 Si–Y from 6.50 to 3.22 Å, 2 Si–Y from 5.83 to 3.23 Å, 1 Si–Y from 7.75 to 3.24 Å and 1 Si–Y from 7.47 to 3.33 Å.", "A learned potential (PET-OMat) gave DFT its first guess, and found no other low minimum by pushing the atoms around this vacancy. The potential also relaxed nearby atoms of other elements into the empty site. Only its lowest result was a further starting structure for DFT, with one Si moved in from 4.6 Å away. That led to the lowest form. A form with the site still empty could persist behind a barrier, which wasn't calculated. Such a search can miss a still lower form. Also relaxed: the same site from its first guess, 0.53 eV higher (its largest move is Y's 0.03 Å).", "The remaining notes are on the crystal's structure and ground state.", "DFT often gives a metal weak moments that the real one lacks, so this one's may not be real."]}, "run_times": {"this_property": ["The learned potential PET-OMat, relaxations of a supercell with a vacancy (63 atoms, 1 defect position): 25 s on 16 vCPUs (Intel Xeon).", "r²SCAN relaxation in a fixed cell (63 atoms, 8 k-points, spin-polarised, 4 steps): 2.5 min on 16 vCPUs (Intel Xeon).", "r²SCAN single point, 3 runs (spin-polarised): from 48 s (63 atoms, 8 k-points) to 8.5 min (63 atoms, 96 k-points) on 16 vCPUs (Intel Xeon), summing to 16 min.", "r²SCAN single point (16 atoms, 32 k-points, spin-polarised): 25 s on 4 vCPUs (Intel Xeon).", "r²SCAN relaxation in a fixed cell, 2 runs (8 k-points, spin-polarised, 4 steps): 4.1 min (63 atoms) and 5.8 min (64 atoms) on 16 vCPUs (Intel Xeon).", "r²SCAN single point (63 atoms, 96 k-points, spin-polarised): 41 min on 32 vCPUs (Intel Xeon).", "r²SCAN single point (63 atoms, 8 k-points, spin-polarised): 11 min on 16 vCPUs (Intel Xeon).", "Together these used 33 vCPU-hours.", "Its runs, timed or not, include those on the perfect crystal, but not any shared ones behind its element's energy.", "Besides those, the learned potential PET-OMat, relaxations with an atom of another element moved into the empty site: 3 min on 16 vCPUs (Intel Xeon), for 64 vacancies at once."]}}